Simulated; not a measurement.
{"formula": "ScMn6Fe6", "space_group": "Immm", "property": "Bader charges", "method": {"name": "r²SCAN, with Bader's analysis of the density", "program": "our DFT code", "known_error": "In our tests on over 100 crystals, our DFT code's and VASP's mean charges of an element differed by 0.01 e in the median, and by about 0.3 e at most, in perchlorates, where our DFT code's match a calculation with all the electrons."}, "notes": ["Sites are numbered by element in the order of the structure's list, and are given only where an element's atoms differ by 0.05 e or more.", "A Bader charge is not an oxidation state: in a salt it's usually smaller, and in an alloy it also counts how the atoms share the space.", "Our own script averages the atoms' charges, and gives any maximum of the density on a bond between two like atoms of a non-metal or metalloid to those atoms.", "Electrons between the atoms, as in an electride, count as an atom's unless the density has a maximum there.", "The remaining notes are on the crystal's structure and ground state.", "r²SCAN puts the magnetic metals Cr, Fe and Co too low in energy beside many of their compounds, so one that has been made can seem unstable, most of all where that element is among its competing phases.", "r²SCAN can give a metal moments that are too large, or that the real one lacks, and can choose the wrong order.", "r²SCAN's large moments on Mn made several metals' volumes over 5% too large in our tests."], "caution": "The crystal's structure or ground state is in some doubt; see the notes after the results.", "structure": {"cell": {"a": 4.75, "b": 8.459, "c": 8.668}, "sites": [["Sc", "2a", 0, 0, 0], ["Mn", "4g", 0, 0.3517, 0], ["Mn", "4h", 0, 0.2973, 0.5], ["Mn", "4i", 0, 0, 0.3582], ["Fe", "4j", 0.5, 0, 0.2283], ["Fe", "8k", 0.25, 0.25, 0.25]], "relaxed_in": "r²SCAN", "starting_structure": "a calculated one from the Alexandria database"}, "values": {"mean_charges_e": {"Sc": 1.58, "Mn": 0.16, "Fe": -0.42}, "charges_of_unlike_sites_e": {"Mn1": 0.2, "Mn2": 0.03, "Mn3": 0.23, "Fe1": -0.38, "Fe2": -0.44}, "mean_basin_volumes_Å3": {"Sc": 11.3, "Mn": 13.3, "Fe": 13.8}}, "ground_state": {"method": "r²SCAN", "program": "our DFT code", "energy_above_hull_meV_per_atom": 85, "magnetic_order": "antiferromagnetic", "kind_of_order_is_decided_in_this_method": false}, "notes_on_the_results": {"notes": ["The remaining notes are on the crystal's structure and ground state.", "The magnetic order is undecided, since the lowest states are too close to rank with confidence.", "A non-collinear magnetic order, of which none was calculated, is likely to be lower.", "In its magnetic order, a distortion shifts atoms by up to 0.03 Å, which is averaged out in the structure that is given."]}, "run_times": {"this_property": ["Our DFT code, r²SCAN single point with Bader charges (26 atoms, 252 k-points, spin-polarised): 2.8 min on 16 vCPUs (Intel Xeon)."]}}